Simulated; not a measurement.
{"property": "capture of carriers at a defect's level", "host": "β-Ga₂O₃", "formula": "Ga2O3", "space_group": "C2/m", "defect": "N on a site of O next to a vacancy of O", "symbol": "N_O–v_O", "level": "(+2/+1)", "lies_on": "site 2 of O's 3 kinds (4 Ga at a mean 2.01 Å in the crystal) and site 3 of O's 3 kinds (3 Ga at a mean 1.87 Å in the crystal)", "method": "Every value is calculated by DFT, and not measured, in our plane-wave PAW DFT code. Each is under its method's name: the screened hybrid HSE06; DD-r²SCAN, which is r²SCAN with a share of 1/ε∞ = 0.265 of unscreened exact exchange; the middle-range hybrid HISS; or plain r²SCAN, whose gap is too narrow. The cell has 170 sites, on r²SCAN's lattice, with one mean-value k-point and smooth cutoffs centred on 510 eV (HSE06 and HISS) and 540 eV (DD-r²SCAN and r²SCAN). Each charge's start came from a search of many sites, shapes and spins in r²SCAN and HSE06, on an earlier build. HSE06 relaxed those starts. To find two states that a downhill path joins, one charge's structure is then given the other charge and relaxed. Each method relaxed both states at those spins, and followed each along the line through the minima, with closed shells kept unpolarised. Lower electronic states were searched for at both minima's structures, and not at the other points. The points take a looser SCF tolerance than the default, which moved a test's energy by under 0.2 meV. Where the carrier leaves its orbital on the defect, the difference of the two curves is extended as a straight line. Levels have Kumagai and Oba's correction (Phys. Rev. B 89, 195205), and count from that method's own band edges. The ions beyond the cell are added, as a second vibration that a point charge displaces, to the relaxation energies, Huang–Rhys factors, light, barriers and cross-sections. Cross-sections follow Alkauskas, Yan and Van de Walle (Phys. Rev. B 90, 075202), on each method's anharmonic curves. All take HSE06's electron–phonon coupling with the bands within 26 meV of the edge, uncorrected for the cell's charge, and a point charge's Sommerfeld factor at HSE06's harmonic mean mass. That analysis is by our own code. There is no spin–orbit coupling, dispersion term, vibrational entropy or narrowing of the gap by vibrations.", "lab_check": {"result": "This kind missed most of the marks that were set before it was compared with measurements. Only its levels passed. The figures are HSE06's, mostly for Si, Ge and GaN, and no gate oxide or silicon nitride was checked.", "levels": "Passed in HSE06 and DD-r²SCAN, and missed in the other two. 55 of 57 were found, and missed by 0.13 eV on average (10% of the gap), and by up to 0.67. DD-r²SCAN's missed by 0.13, HISS's by 0.18 and r²SCAN's by 0.28. Differences within a host missed by 0.14 eV, which is 90% of their mean size, though those over 0.2 eV had the right sign in 93% of pairs. The only three in oxides (Ga₂O₃ and ZnO) were all about 0.4 eV too shallow (34 to 71% of their depth). HSE06's gaps of GaN and AlN are 8% too narrow, and the other hybrids' 5 to 16% too wide. Oxides' gaps may be further off.", "relaxation_energies": "Missed. 20 were too large by 0.17 eV on average (53% of the measured mean), as an offset and not a factor, and the other hybrids' were larger still. In GaN about 0.07 eV of that comes from how the measured ones are defined. Changes within a host were good to 28%, and those over 0.1 eV had the right sign in 96% of pairs. Ten phonon energies were 37% too low, largely as they leave out the ions beyond the cell.", "light": "Missed. All 16 energies were too low, by 0.45 eV on average (17%; DD-r²SCAN's missed by 12% and HISS's by 11%) and by up to 1.3 in ZnO, though changes over 0.2 eV within a host all had the right sign. Ten widths in GaN were within 11% on average, but their order was unreliable.", "cross_sections": "Missed badly. 30 of 44 got a value. The 16 that release under three times their relaxation energy were off by a median factor of 10, and by up to 10⁵. The other 14 were off by a median factor of about 6,000, and by up to 10¹⁰ or more, nearly all too low, as were all 7 at attractive centres.", "barriers": "Missed. The cross-sections' own had a value for only 11, which missed by 0.02 eV on average, or as much as their size. Of the 16 classical barriers on the curves, 8 were under 0.1 eV, and the rest were 0.12 to 2.3 eV. So a high barrier or a small cross-section here doesn't show that the real capture is slow."}, "known_error": "A random sample, of 69 levels of 25 defects, was repeated in HSE06 in a cell about twice as large, at one k-point. In gaps over 2 eV the levels moved by 0.3% of the gap on average, the relaxation energies by 1.5% of their mean and the barriers by 5% of theirs. In narrower gaps those were 1.3%, 7% and 27%, the last mostly in a few cases. Cross-sections typically moved under twofold, but at worst by over 10⁵ (in Ge). By the later, fuller set of those repeats, about one in nine distances between the minima, and one in seven Huang–Rhys factors, moved by 10% or more. Searching 26 crossings in all coordinates changed their barriers by about 20% of their mean, and lowered 5 by over 0.1 eV. In a small cell, VASP's HSE06 repeated 172 sums of the two relaxation energies to 0.3% of their mean in the wider gaps, and to 0.5% in the narrower. In one more it ended in another electronic state, and was 55% higher. A barrier that rests on an extended curve is rough. Searching 61 defects again, with three times the random moves, found a lower state at 7 of their 183 stable charges (4%).", "definitions": "Q is the mass-weighted distance along the straight line from the higher charge's minimum (x = 0) to the lower's (x = 1). A charge's relaxation energy is its energy at the other's structure above its own minimum. Its phonon energy is from the cell's curvature along Q about that minimum, and its Huang–Rhys factor counts the phonons in its relaxation. A barrier on the curves is the least classical energy at which the two states meet, with the carrier at its band's edge. Tunnelling or a crossing off the line can make a real activation energy far lower, and a repulsive centre's field adds to it. Marcus's is (released − λ)²/4λ, for the mean relaxation energy λ, where the two are within twofold. A capture is inverted if it releases more than the final charge's relaxation energy. Light's energies are vertical ones, between the level and that band's edge. They're given where they lie in the gap and both charges keep the carrier on the defect, and don't show that it glows. A width is at half height, for a Gaussian. It takes one vibration along the line for all those in the cell, and so is narrower than they would give wherever soft and stiff ones both take part. A cross-section is for direct capture by many phonons alone, into one final structure, and is the coefficient over √(3kT/m), with the density-of-states mass. It leaves out capture through excited or hydrogen-like states, other vibrations, Auger capture and light, so a real one can be far larger. The carrier is taken to be in its band, though many oxides trap holes by themselves. A host's atom between the sites, with an empty site beside it, has sometimes just swung aside by about 1 Å, with its bonds whole. A small v is a vacancy.", "notes_with_values_in_HSE06_unless_they_name_another_method": ["In this host HSE06 traps a hole with no defect, about 0.24 eV from its band's edge. So a defect binds one only by as much as its level is deeper than that.", "Some of these results are doubtful; see the notes after them."], "band_gap_eV": {"HSE06": 4.21, "DD-r²SCAN": 5.54, "HISS": 5.39, "r²SCAN": 3.02}, "level_above_valence_band_eV": {"HSE06": 2.27, "DD-r²SCAN": 3.12, "HISS": 2.99, "r²SCAN": 1.47}, "distance_between_the_minima_u½Å": {"HSE06": 2.17, "DD-r²SCAN": 2.23, "HISS": 2.29, "r²SCAN": 2.08}, "longest_move_of_an_atom_Å": {"HSE06": 0.2, "DD-r²SCAN": 0.19, "HISS": 0.19, "r²SCAN": 0.21}, "part_of_each_relaxation_energy_from_ions_beyond_the_cell_eV": 0.3, "states": [{"charge": 2, "net_spin_μB": 1, "structure_in_HSE06": "One N lies on a 3-fold site of O, with 3 Ga at 1.89 to 1.94 Å. A 4-fold site of O is empty, 2.80 Å from the N. Of the host's other atoms, these have drawn together: O–Ga from 3.30 to 2.03 Å and Ga–Ga from 3.62 to 2.79 Å.", "relaxation_energy_eV": {"HSE06": 1.1, "DD-r²SCAN": 1.16, "HISS": 1.19, "r²SCAN": 1.01}, "phonon_energy_meV": {"HSE06": 38, "DD-r²SCAN": 38, "HISS": 38, "r²SCAN": 37}, "Huang_Rhys_factor": {"HSE06": 25.0, "DD-r²SCAN": 26.0, "HISS": 28.0, "r²SCAN": 23.0}}, {"charge": 1, "net_spin_μB": 0, "structure_in_HSE06": "One Ga lies between the sites, with 4 O at 1.79 to 2.05 Å. One N lies on a 3-fold site of O, with 3 Ga at 1.81 to 1.83 Å. A 4-fold site of Ga is empty, 1.01 Å from the Ga and 3.31 Å from the N. A 4-fold site of O is empty, 2.86 Å from the Ga and 2.75 Å from the N. The two empty sites are 1.87 Å apart. Those two atoms are 3.82 Å apart.", "relaxation_energy_eV": {"HSE06": 1.12, "DD-r²SCAN": 1.18, "HISS": 1.21, "r²SCAN": 1.03}, "phonon_energy_meV": {"HSE06": 39, "DD-r²SCAN": 39, "HISS": 39, "r²SCAN": 39}, "Huang_Rhys_factor": {"HSE06": 25.0, "DD-r²SCAN": 26.0, "HISS": 27.0, "r²SCAN": 23.0}}], "electron_capture": {"reaction": "N_O–v_O(+2) + e⁻ → N_O–v_O(+1)", "centre": "attractive", "energy_released_eV": {"HSE06": 1.93, "DD-r²SCAN": 2.42, "HISS": 2.4, "r²SCAN": 1.55}, "barrier_on_the_curves_eV": {"r²SCAN": 0.08}, "Marcus's_barrier_eV": {"HSE06": 0.15, "DD-r²SCAN": 0.34, "HISS": 0.3, "r²SCAN": 0.07}, "emitted_light_eV": {"HSE06": 0.81, "DD-r²SCAN": 1.25, "HISS": 1.19, "r²SCAN": 0.52}, "its_width_at_0_K_eV": {"HSE06": 0.55, "DD-r²SCAN": 0.56, "HISS": 0.57}, "absorbed_light_that_frees_the_carrier_eV": {"HSE06": 3.03, "DD-r²SCAN": 3.58, "HISS": 3.59, "r²SCAN": 2.56}, "doubts_on_the_cross_section": "An attractive centre often captures much faster through its hydrogen-like states.", "direct_multiphonon_cross_section_at_300_K_cm²": {"HSE06": 2.1e-16, "DD-r²SCAN": 3.1e-18, "HISS": 8e-18, "r²SCAN": 1.3e-15}, "its_range_among_the_hybrids_in_decades": 1.8, "in_HSE06": {"coupling_eV_per_u½Å": 0.0096, "coupling_taken_at": "N_O–v_O(+1)", "Sommerfeld_factor_at_300_K": 15.0, "coefficient_at_300_K_cm³_per_s": 4.7e-09, "cross_section_cm²": {"150 K": 1.9e-16, "450 K": 2.9e-16}, "its_activation_energy_near_300_K_eV": 0.02}}, "hole_capture": {"reaction": "N_O–v_O(+1) + h⁺ → N_O–v_O(+2)", "centre": "repulsive", "energy_released_eV": {"HSE06": 2.27, "DD-r²SCAN": 3.12, "HISS": 2.99, "r²SCAN": 1.47}, "barrier_on_the_curves_eV": {"r²SCAN": 0.06}, "Marcus's_barrier_eV": {"HSE06": 0.31, "DD-r²SCAN": 0.81, "HISS": 0.66, "r²SCAN": 0.05}, "emitted_light_eV": {"HSE06": 1.18, "DD-r²SCAN": 1.96, "HISS": 1.8, "r²SCAN": 0.46}, "its_width_at_0_K_eV": {"HSE06": 0.54, "DD-r²SCAN": 0.56, "HISS": 0.56}, "absorbed_light_that_frees_the_carrier_eV": {"HSE06": 3.4, "DD-r²SCAN": 4.3, "HISS": 4.2, "r²SCAN": 2.5}, "doubts_on_the_cross_section": "A point charge overstates the repulsion of so heavy or weakly screened a carrier.", "direct_multiphonon_cross_section_at_300_K_cm²": {"HSE06": 1.2e-23, "DD-r²SCAN": "under 1e-24", "HISS": "under 1e-24", "r²SCAN": 6.1e-21}, "in_HSE06": {"coupling_eV_per_u½Å": 0.0091, "coupling_taken_at": "N_O–v_O(+2)", "Sommerfeld_factor_at_300_K": 1.4e-05, "coefficient_at_300_K_cm³_per_s": 7.2e-17, "cross_section_cm²": {"150 K": "under 1e-24", "450 K": 2.2e-22}, "its_activation_energy_near_300_K_eV": 0.19}}, "agreement_between_methods": {"the_level_lies": {"in the gap's upper half": "HSE06, DD-r²SCAN and HISS", "in the gap's lower half": "r²SCAN"}, "the_lower_barrier_on_the_curves_is": {"the electron's": "HSE06, DD-r²SCAN and HISS", "neither, within 0.05 eV or both too high": "r²SCAN"}, "the_electron's_capture_is": {"inverted": "HSE06, DD-r²SCAN, HISS and r²SCAN"}, "the_hole's_capture_is": {"inverted": "HSE06, DD-r²SCAN, HISS and r²SCAN"}, "range_of_λ_among_the_hybrids_as_percent_of_its_mean": 8}, "atoms_in_HSE06": {"orbital_that_takes_the_carrier": "By Löwdin's projections at x = 0.5 and one k-point, which can make like atoms differ, it has 76% on N1 (mostly p), and 1% on the half of the atoms that is furthest from the defect.", "bonds_and_near_distances_that_change_most_Å_from_+2_to_+1": ["Ga3–O2 2.075 → 2.194", "Ga3–N1 1.935 → 1.826", "Ga1–N1 1.890 → 1.811", "Ga2–N1 1.903 → 1.826", "Ga7–O1 1.984 → 1.931", "Ga8–O2 2.112 → 2.061", "Ga5–Ga6 4.469 → 4.506", "Ga3–Ga5 3.345 → 3.310", "Ga3–Ga4 3.392 → 3.425"], "shortest_distances_between_a_vacancy's_neighbours_Å": ["Ga–Ga 3.35 → 3.31 (3.04 in the perfect crystal)", "Ga–Ga 3.39 → 3.42 (3.11 in the perfect crystal)", "Ga–Ga 3.44 → 3.43 (3.11 in the perfect crystal)", "Ga–Ga 4.43 → 4.42 (3.28 in the perfect crystal)", "Ga–Ga 4.48 → 4.48 (3.45 in the perfect crystal)", "Ga–Ga 4.47 → 4.51 (3.45 in the perfect crystal)"], "columns": "atom | place at x = 0, in Å from the defect's middle | move to x = 1, in Å | moments at x = 0 and 1, in μB | Bader charges likewise", "nearest_atoms": ["N1 | -0.84 -0.75 -0.83 | 0.03 0.01 0.03 | 0.77 0.00 | -1.16 -1.65", "Ga1 | -1.87 0.79 -1.16 | 0.08 -0.06 0.01 | 0.03 0.00 | 1.93 1.90", "Ga2 | -1.87 -2.31 -1.18 | 0.08 0.07 0.03 | 0.03 0.00 | 1.92 1.89", "Ga3 | 1.09 -0.91 -0.72 | -0.07 0.03 -0.04 | 0.03 0.00 | 1.96 1.91", "Ga4 | 2.94 0.76 1.57 | -0.02 -0.01 -0.01 | 0.00 0.00 | 2.01 2.01", "Ga5 | 1.03 2.44 -0.74 | 0.01 0.00 -0.02 | 0.00 0.00 | 2.01 2.00", "O1 | -1.46 -0.78 1.66 | -0.07 -0.05 0.18 | 0.06 0.00 | -1.31 -1.33", "O2 | 0.89 -2.29 0.81 | 0.01 -0.07 0.03 | 0.01 0.00 | -1.34 -1.34", "Ga6 | -1.35 0.75 2.64 | 0.00 0.01 0.02 | 0.00 0.00 | 1.95 1.95", "O3 | -0.10 -0.77 -3.70 | 0.02 0.00 -0.10 | 0.02 0.00 | -1.33 -1.34", "Ga7 | -3.42 -0.83 1.43 | 0.01 -0.01 0.00 | 0.00 0.00 | 2.04 2.04", "Ga8 | 1.02 -3.87 -0.58 | 0.00 0.02 0.01 | 0.00 0.00 | 2.05 2.05"]}, "curves_in_HSE06": {"columns": "x | Q in u½Å | the cell's energy in eV above its own minimum, of N_O–v_O(+2) | of N_O–v_O(+1). Brackets mark a point that the curve leaves out, as one charge's electrons are changing their state there or before it, and a dash one that wasn't obtained.", "points": ["-1.81 | -3.92 | 2.596 | (5.269)", "-1.32 | -2.87 | 1.399 | (3.897)", "-0.87 | -1.88 | 0.599 | 2.679", "-0.42 | -0.91 | 0.140 | 1.617", "0.00 | 0.00 | 0.000 | 0.824", "0.25 | 0.54 | 0.050 | 0.469", "0.50 | 1.08 | 0.200 | 0.210", "0.75 | 1.63 | 0.451 | 0.053", "1.00 | 2.17 | 0.802 | 0.000", "1.41 | 3.05 | 1.586 | 0.144", "1.83 | 3.96 | 2.667 | 0.607", "2.25 | 4.88 | (3.936) | 1.408", "2.68 | 5.82 | – | 2.611"]}, "host_crystal": {"primitive_cell_Å": ["0.0000 3.0398 0.0000", "-1.3888 0.0000 5.6410", "6.1283 -1.5199 0.0022"], "supercell_matrix": [[-2, -2, -1], [-4, 1, 0], [1, -1, -2]], "nearest_image_Å": 12.6, "means_over_directions_in_r²SCAN": {"optical_permittivity": 3.78, "static_permittivity": 11.0, "mean_longitudinal_optical_phonon_meV": 80}, "masses_of_one_band_and_valley_in_HSE06": {"electron": {"density_of_states": 0.27, "harmonic_mean": 0.27}, "hole": {"density_of_states": 3.7, "harmonic_mean": 3.6}}}, "notes_on_the_results": {"notes_with_values_in_HSE06_unless_they_name_another_method": ["This N_O–v_O(+1) lies 0.84 eV above the lowest that was found at that charge, which lies on site 2 of O's 3 kinds (4 Ga at a mean 2.01 Å in the crystal) and site 2 of O's 3 kinds (4 Ga at a mean 2.01 Å in the crystal). The level between the two charges' lowest states, which needs a change of site, is at 1.43 eV from the valence band's edge."]}, "run_times": ["HSE06 relaxation and search for lower electronic states in our DFT code, 4 runs (169 atoms): 23 to 33 s each on one H100.", "HSE06 in our DFT code: both charges' relaxations, the points of both curves, and the searches for lower electronic states (169 atoms): 184 s on one H100.", "HSE06 relaxation of the perfect supercell, and band edges in the primitive cell, in our DFT code (170 atoms): 19 s on one H200.", "HSE06 electron–phonon couplings with the band edges in our DFT code (169 atoms): 167 s on one H100.", "DD-r²SCAN in our DFT code: both charges' relaxations, the points of both curves, and the searches for lower electronic states (169 atoms): 265 s on one H100.", "DD-r²SCAN relaxation of the perfect supercell, and band edges in the primitive cell, in our DFT code (170 atoms): 17 s on one H200.", "HISS in our DFT code: both charges' relaxations, the points of both curves, and the searches for lower electronic states (169 atoms): 248 s on one H100.", "HISS relaxation of the perfect supercell, and band edges in the primitive cell, in our DFT code (170 atoms): 51 s on one H200.", "r²SCAN in our DFT code: both charges' relaxations, the points of both curves, and the searches for lower electronic states (169 atoms): 927 s on 32 vCPUs (AMD EPYC 9755).", "r²SCAN relaxation of the perfect supercell, and band edges in the primitive cell, in our DFT code (170 atoms): 20 s on 32 vCPUs (AMD EPYC)."]}